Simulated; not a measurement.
{"formula": "MgMnP2O7", "space_group": "C2", "property": "lattice thermal conductivity", "of": {"temperature_K": 300}, "method": {"name": "the phonons' Boltzmann equation with three-phonon, four-phonon and isotope scattering but none by spins, and wave-like tunnelling between branches, on forces from r²SCAN+U", "program": "The DFT code, and phono3py 4.13, with our own scripts for the force constants, the four-phonon rates and the isotopes' scattering", "known_error": "In our test of r²SCAN near 300 K on 7 crystals with such strongly damped phonons, it was typically a factor of 1.4 from the measured value, and mostly too low. None of those was a metal or a magnet, or held hydrogen. Our first tests had four-phonon rates from the quartic constants alone. With this record's method, on r²SCAN's or r²SCAN+rVV10's forces from the DFT code, 68 crystals' conductivities near 300 K lay a median of 12% above their measured values, and missed them by a factor of 1.3 on average. Most of those have no molecular ion."}, "notes": ["The crystal is taken as perfectly ordered, and any mixing of its elements on one kind of site, as in a solid solution, would usually lower the conductivity, and greatly if their masses differ widely.", "The conductivity is a mean over directions, for the perfect lattice as it is at 0 K, whether or not that survives to this temperature.", "The force constants were fitted to the forces in 70 randomly displaced supercells, with Born charges found by perturbation theory with PBEsol+U, on the crystal as relaxed in that, with a U of 3.9 eV on Mn.", "The forces are those of the antiferromagnetic state that was calculated, at 0 K. Heat that the spins carry is left out, and so is their scattering of phonons. That scattering would lower the lattice's part, above all where the spins are disordered. In our test at 300 K, MnF₂, MnO and MnTe, and NiO and Fe₂O₃ with a U, came out at 0.7 to 1.4 times their measured conductivities, but Cr₂O₃ at 3.4 times.", "The strongest bonds set the cubic forces' share, which says little of a loosely held atom.", "The carriers' medians are weighted by the heat that each mode carries, and that of the free path needn't be the product of the other two. These medians follow whichever modes still carry the heat, so more scattering can raise them.", "Branches are counted from the lowest at each wavevector.", "The phonons' mesh has 770 wavevectors, and a listed mode's share of the heat is that of all its equivalent wavevectors together. The modes nearest Γ also stand for the longer waves that the mesh misses, so their shares, and those of the lowest frequencies, depend on the mesh. The four-phonon rates are sampled at random, so the lifetime and share of a mode that is scattered mostly that way can be far off.", "Tunnelling between branches is in the conductivity, and is left out of the shares of the heat and of the medians.", "An element's sites are numbered in the order in which the structure lists them.", "The heat capacity and the diffusivity too are the vibrations' alone.", "Wavevectors q are in the reciprocal axes of the conventional cell.", "The remaining notes are on the crystal's structure and ground state.", "In our tests on oxides of divalent Mn or Ni, the gap in r²SCAN with a U was mostly too narrow, by up to 1.8 eV.", "r²SCAN+U can choose the wrong magnetic order, or give one to a crystal that really has none."], "caution": "Some of these results are doubtful; see the notes after them.", "structure": {"cell": {"a": 6.549, "b": 8.401, "c": 4.522, "beta": 102.93}, "sites": [["Mg", "2a", 0, 0, 0], ["Mn", "2a", 0, 0.3806, 0], ["P", "4c", 0.2156, 0.6793, 0.4088], ["O", "2b", 0, 0.6387, 0.5], ["O", "4c", 0.1258, 0.1858, 0.2889], ["O", "4c", 0.201, 0.8343, 0.2351], ["O", "4c", 0.2448, 0.5359, 0.2141]], "relaxed_in": "r²SCAN+U (U = 1.7 eV on Mn)", "starting_structure": "a calculated one from the Materials Project"}, "values": {"conductivity_W_per_m_K": 1.7, "conductivity_by_axis_W_per_m_K": {"a": 1.7, "b": 1.5, "c": 2.0}, "principal_conductivities_W_per_m_K": [1.5, 1.6, 2.0], "isotopically_pure_conductivity_W_per_m_K": 1.7, "conductivity_in_100_nm_grains_W_per_m_K": 1.7, "conductivity_by_axis_within_one_100_nm_grain_W_per_m_K": {"a": 1.6, "b": 1.4, "c": 1.9}, "frequency_below_which_heat_is_carried_in_100_nm_grains_cm-1": {"50%": 175, "90%": 479}, "percent_of_heat_by_the_lowest_three_branches_in_100_nm_grains": 35, "lattice_thermal_diffusivity_mm2_per_s": 0.7, "isochoric_heat_capacity_MJ_per_m3_K": 2.46, "heat_carriers": {"median_free_path_nm": null, "median_speed_km_per_s": 2.3, "median_lifetime_ps": null, "percent_of_heat_capacity_that_carries_half_the_heat": null}, "frequency_below_which_heat_is_carried_cm-1": {"50%": 169, "90%": 467}, "percent_of_heat_by_frequency_cm-1": {"0 to 100": 31, "100 to 200": 30, "200 to 300": 17, "300 to 400": 10, "400 to 500": 3, "500 to 600": 6, "over 600": 3}, "percent_of_heat_by_branch": {"1": 11, "2": 15, "3": 11, "4": 5, "5": 7, "6": 4, "7 to 33": 46}, "modes_that_carry_the_most_heat": [{"branch": 2, "at": "q = (0, 0, 1/11)", "equivalent_wavevectors": 2, "frequency_cm-1": 34, "speed_km_per_s": 5.0, "lifetime_ps": null, "percent_of_heat": null}, {"branch": 3, "at": "q = (0, 0, 1/11)", "equivalent_wavevectors": 2, "frequency_cm-1": 52, "speed_km_per_s": 7.5, "lifetime_ps": null, "percent_of_heat": null}, {"branch": 1, "at": "q = (1/7, 1/5, 0)", "equivalent_wavevectors": 4, "frequency_cm-1": 47, "speed_km_per_s": 4.7, "lifetime_ps": null, "percent_of_heat": null}, {"branch": 3, "at": "q = (0, 1/5, 0)", "equivalent_wavevectors": 2, "frequency_cm-1": 60, "speed_km_per_s": 7.1, "lifetime_ps": null, "percent_of_heat": null}, {"branch": 1, "at": "q = (1/7, 0, −1/11)", "equivalent_wavevectors": 2, "frequency_cm-1": 33, "speed_km_per_s": 4.0, "lifetime_ps": null, "percent_of_heat": null}, {"branch": 2, "at": "q = (1/7, 0, −1/11)", "equivalent_wavevectors": 2, "frequency_cm-1": 39, "speed_km_per_s": 4.3, "lifetime_ps": null, "percent_of_heat": null}, {"branch": 1, "at": "q = (0, 0, 1/11)", "equivalent_wavevectors": 2, "frequency_cm-1": 31, "speed_km_per_s": 4.5, "lifetime_ps": null, "percent_of_heat": null}, {"branch": 1, "at": "q = (0, 1/5, 1/11)", "equivalent_wavevectors": 4, "frequency_cm-1": 38, "speed_km_per_s": 3.5, "lifetime_ps": null, "percent_of_heat": null}], "heat_capacity_weighted_anharmonic_linewidth_percent_of_frequency": 6.1, "that_linewidth_without_four_phonon_scattering_percent": 3.9, "cubic_forces_at_classical_thermal_displacements_percent_of_harmonic": 13, "four_phonon_percent_of_heat_carrying_phonons_scattering": 32, "tunnelling_percent_of_conductivity": 29}, "ground_state": {"method": "r²SCAN+U", "program": "dft", "energy_above_hull_meV_per_atom": 0, "magnetic_order": "antiferromagnetic"}, "notes_on_the_results": {"notes": ["The isotopes' scattering is by Tamura's formula, with each atom's density of modes from our own sum over 30,303 wavevectors, in place of phono3py's widths.", "The four-phonon rates are our own sum of the golden rule. Beside the quartic constants, their amplitude has the cubic ones in second order, which cancel much of the quartic term where stiff bonds swing. Here four-phonon scattering still gives much of the mean linewidth. Small errors in the fitted constants can spoil that cancellation, so the linewidth may be too high, and the conductivity too low.", "Resonances, which the three-phonon rates already count, are subtracted from the four-phonon ones, and a rate that then falls below zero is set to zero.", "The direction of the lowest principal value lies along b.", "In a piezoelectric crystal single modes' lifetimes are sensitive to the dynamical quadrupoles, which are left out. So the listed modes have no lifetimes or shares of the heat, and only the speed is given for the carriers.", "The conductivity would be 85% higher without four-phonon scattering, and unchanged in the relaxation-time approximation. The rise without four-phonon scattering is more than those collisions' share suggests, partly since it rests on modes with little other scattering, which are sampled coarsely.", "Our own correction for the longest sound waves, which phono3py's mesh samples poorly, gives 5% of the conductivity.", "The grains' walls are taken to scatter every phonon. The conductivity in grains includes 0.51 W/(m K) of tunnelling, which was calculated again with the walls' scattering added to the modes' widths. The values by axis within one grain include tunnelling.", "Tunnelling isn't calculated again for the mean values without four-phonon scattering and with one isotope of each element, but is held at 0.50 W/(m K).", "By the fitted force constants, the lowest optical mode at Γ is 83 cm⁻¹, with 72% of its kinetic energy on Mn and 20% on O; and the lowest mode of the waves that double the cell, at q = (1/2, 1/2, 1/2), is 52 cm⁻¹, with 76% of its kinetic energy on O (38% on O1 and 25% on O3) and 15% on P. A mode can be low because its atoms are heavy, so these shares needn't show which atom is held most loosely.", "At 300 K its phonons are strongly damped. Heat then also shifts their frequencies, which is left out, and can change the value by a third or more.", "A separate calculation of its harmonic spectrum, by frozen waves, found no imaginary mode at its own wavevectors."]}, "run_times": {"this_property": ["Drawing of randomly displaced supercells: 3 s on 4 vCPUs (Intel Xeon).", "r²SCAN+U single point, 74 runs (spin-polarised): from 9 s (66 atoms, 4 k-points) to 41 s (110 atoms, 2×2×2 k-mesh) on 16 vCPUs (AMD EPYC), summing to 27 min.", "PBEsol+U single point (22 atoms, 45 k-points, spin-polarised): 20 s on 4 vCPUs (AMD EPYC).", "PBEsol+U single point (22 atoms, 144 k-points, spin-polarised): 15 s on 16 vCPUs (AMD EPYC).", "PBEsol+U relaxation (22 atoms, 45 k-points, spin-polarised, 6 steps): 12 s on 16 vCPUs (AMD EPYC).", "PBEsol+U single point with band energies, 2 runs (22 atoms, 144 k-points, spin-polarised): 15 s (bands at 5 k-points) and 26 s (bands at 89 k-points) on 16 vCPUs (AMD EPYC).", "PBEsol+U DFPT permittivity and Born charges with their ground state (22 atoms, 45 k-points, further k-points of its own for the field's response, spin-polarised): 32 s on 16 vCPUs (AMD EPYC).", "phono3py and our own script, phonon Boltzmann transport with three-phonon scattering and randomly sampled four-phonon processes, after a fit of force constants to given forces (11 atoms, 770 three-phonon q-points): 11 min on 16 vCPUs (AMD EPYC).", "Together these used 11 vCPU-hours."]}}